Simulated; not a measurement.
{"formula": "FrRb7O3", "space_group": "P3m1", "property": "one free layer's structure and bands, and the energy to peel it off the crystal", "method": {"name": "r²SCAN+rVV10", "program": "dft", "known_error": "In our tests its exfoliation energies lay within the wide scatter of measurements for three crystals and 35% under the one measurement for a fourth, and of gapless layers only graphene has been compared, whose work function it put 0.3 eV too low."}, "notes": ["Energies are for each Å² that the layer has in the crystal.", "The layer is polar, so its work functions are for its lower face and then its upper one, by the heights in its structure.", "The layer's values leave out spin–orbit coupling.", "The layer was relaxed with about 14 Å of vacuum between its images, keeping its symmetry, and wasn't tested for distortions or unstable vibrations. Its cell is converged to about 0.3% by its stress, with any steps made between relaxations in fixed cells.", "The space group and the ground state are the bulk crystal's, as are the sizes of the errors in the later notes, though their warnings about the method hold for the layer too.", "The remaining notes are on the crystal's structure and ground state.", "Nearly all the compounds of Fr from which the hull is built are copies of like elements' compounds, so a missing competing phase is likelier than usual."], "caution": "Some of these results are doubtful; see the notes after them.", "values": {"exfoliation_energy_meV_per_Å2": 12.0, "exfoliation_energy_meV_per_atom": 66, "exfoliation_energy_from_a_better_stacking_meV_per_Å2": 12.6, "layer_band_gap_eV": 0.0, "layer_states_at_fermi_level_per_eV_per_atom": 0.47, "layer_work_function_eV": [2.01, 2.06], "layer_step_in_vacuum_level_eV": 0.05, "layer_magnetic_order": "none", "layer_thickness_between_outermost_nuclei_Å": 3.13, "layer_strain_when_freed_percent": 1.6, "layer_spacing_in_the_crystal_Å": 7.79, "shortest_contact_between_layers_Å": 5.14}, "structure": {"free_layer": {"layer_group_in_its_standard_setting": "p3m1", "cell": {"a": 8.503, "b": 8.503, "gamma": 120.0}, "columns": ["element", "x", "y", "height_Å"], "atoms": [["Fr", 0.0, 0.0, -1.567], ["Rb", 0.5156, 0.0312, -1.243], ["Rb", 0.5156, 0.4844, -1.243], ["Rb", 0.9688, 0.4844, -1.243], ["Rb", 0.1499, 0.2998, 1.516], ["Rb", 0.1499, 0.8501, 1.516], ["Rb", 0.7002, 0.8501, 1.516], ["Rb", 0.6667, 0.3333, 1.567], ["O", 0.3345, 0.1672, 0.132], ["O", 0.8328, 0.1672, 0.132], ["O", 0.8328, 0.6655, 0.132]], "relaxed_in": "r²SCAN+rVV10"}, "bulk_crystal": {"cell": {"a": 8.368, "c": 7.793}, "sites": [["Fr", "1a", 0, 0, 0], ["Rb", "1b", "1/3", "2/3", 0.4035], ["Rb", "3d", 0.4848, 0.5152, 0.0351], ["Rb", "3d", 0.8495, 0.1505, 0.403], ["O", "3d", 0.1663, 0.8337, 0.2181]], "relaxed_in": "r²SCAN+rVV10", "starting_structure": "a guess, made by putting other elements into another crystal's structure, with its cell estimated from like compounds, by learned potentials and a fit to DFT's volumes"}}, "ground_state": {"method": "r²SCAN+rVV10", "program": "dft", "energy_above_hull_meV_per_atom": 33, "magnetic_order": "none"}, "notes_on_the_results": {"notes": ["By an estimate from runs of rigid layers, the crystal would gain 0.6 meV/Å² by sliding its layers to another stacking.", "The shortest contact between the crystal's layers is Fr–Rb, which may be partly a chemical bond, unlike those in the van der Waals crystals of our tests.", "The remaining notes are on the crystal's structure and ground state.", "The ground state's bands, in r²SCAN+rVV10, touch or overlap only slightly, and that functional can close a real gap."]}, "run_times": {"this_property": ["r²SCAN+rVV10 single point, 8 runs (11 atoms, 441 k-points): 38 s to 2.3 min each on 16 vCPUs, summing to 9.0 min.", "r²SCAN+rVV10 single point, 2 runs (11 atoms, 49 k-points, cell with vacuum): 3.2 to 4.2 min each on 4 vCPUs (Intel Xeon).", "r²SCAN+rVV10 relaxation in a fixed cell, 3 runs (11 atoms, 49 k-points, cell with vacuum): from 86 s (5 steps) to 2.0 min (4 steps) on 16 vCPUs, summing to 5.4 min.", "r²SCAN+rVV10 single point with band energies (11 atoms, 49 k-points, bands at 51 k-points, cell with vacuum): 53 s on 16 vCPUs (AMD EPYC).", "Together these used 4.6 vCPU-hours."]}}